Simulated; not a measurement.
{"formula": "C16H13Cl", "space_group": "P-1", "property": "spin–orbit splittings at the band edges", "method": {"name": "r²SCAN with spin–orbit coupling", "program": "dft", "known_error": "In our tests on 11 semiconductors with no atom heavier than tellurium, r²SCAN's split-off energies were typically 5% under the measured ones (in Carrier and Wei, arXiv:cond-mat/0403409), while its gaps are usually too narrow, and its spin splittings have had only one test against measurement (Sakano et al., arXiv:1205.3005)."}, "notes": ["The bands, and so the gap, were made self-consistent with spin–orbit coupling, with no atom moved.", "The crystal has an inversion, which with time reversal keeps every level twofold, so no band's spins are split.", "Coordinates of k are in the reciprocal axes of the conventional cell.", "The remaining notes are on the crystal's structure and ground state.", "In a crystal of molecules, the gap in r²SCAN+rVV10 was typically 35 to 45% narrower than by G₀W₀ in our tests."], "values": {"r²SCAN_gap_without_the_coupling_eV": 3.3, "r²SCAN_gap_with_the_coupling_eV": 3.3, "valence_top_at": "zone-boundary point k = (0, 0.5, 0)", "conduction_bottom_at": "zone-boundary point k = (0.5, 0, 0)", "valence_spin_splitting_meV": 0, "valence_spin_splitting_coefficient_α_eV_Å": 0, "conduction_spin_splitting_meV": 0, "conduction_spin_splitting_coefficient_α_eV_Å": 0}, "structure": {"cell": {"a": 7.405, "b": 8.354, "c": 9.59, "alpha": 99.93, "beta": 93.02, "gamma": 91.91}, "sites": [["C", "2i", -0.0005, 0.2718, 0.2623], ["C", "2i", 0.0428, 0.7981, 0.6217], ["C", "2i", 0.0893, 0.1939, 0.4851], ["C", "2i", 0.1218, 0.1682, 0.9061], ["C", "2i", 0.1745, 0.3327, 0.2477], ["C", "2i", 0.1807, 0.3231, 0.9938], ["C", "2i", 0.1861, 0.3144, 0.8414], ["C", "2i", 0.2142, 0.4095, 0.1237], ["C", "2i", 0.2651, 0.2508, 0.4727], ["C", "2i", 0.2748, 0.6798, 0.2815], ["C", "2i", 0.2797, 0.5815, 0.1477], ["C", "2i", 0.3058, 0.3165, 0.3541], ["C", "2i", 0.3306, 0.8431, 0.3031], ["C", "2i", 0.3443, 0.6528, 0.0369], ["C", "2i", 0.3928, 0.9126, 0.1918], ["C", "2i", 0.3992, 0.8159, 0.0586], ["H", "2i", -0.0218, 0.1343, 0.8938], ["H", "2i", 0.0568, 0.1426, 0.5775], ["H", "2i", 0.1037, 0.7189, 0.8203], ["H", "2i", 0.0852, 0.3765, 0.7869], ["H", "2i", 0.1798, 0.8447, 0.6143], ["H", "2i", 0.21, 0.0663, 0.9025], ["H", "2i", 0.2259, 0.6284, 0.3695], ["H", "2i", 0.3179, 0.3099, 0.7965], ["H", "2i", 0.3245, 0.9171, 0.4072], ["H", "2i", 0.3543, 0.5791, 0.9335], ["H", "2i", 0.3713, 0.2429, 0.553], ["H", "2i", 0.4353, 0.0402, 0.2094], ["H", "2i", 0.4497, 0.8663, 0.9706], ["Cl", "2i", 0.4683, 0.6281, 0.6633]], "relaxed_in": "r²SCAN+rVV10", "starting_structure": "a measured one from the Crystallography Open Database"}, "ground_state": {"method": "r²SCAN+rVV10", "program": "dft", "energy_above_hull_meV_per_atom": 208, "magnetic_order": "none"}, "notes_on_the_results": {"notes": ["Without the coupling, neither edge is a threefold level that lies clear of the other bands, so no split-off energy is given.", "The remaining notes are on the crystal's structure and ground state.", "Its volume ends 7% smaller than in the measured structure from which it began. The calculation leaves out thermal and zero-point expansion."]}, "run_times": {"this_property": ["r²SCAN single point, 2 runs (60 atoms): 11 s (18 k-points) and 25 s (75 k-points) on 16 vCPUs (Intel Xeon).", "r²SCAN single point with band energies, 3 runs (60 atoms, 18 k-points): from 12 s (bands at 80 k-points) to 18 s (bands at 30 k-points) on 16 vCPUs, summing to 44 s.", "r²SCAN+SOC single point with band energies (60 atoms, 18 k-points, with a search for the band edges over many further k-points): 50 s on 16 vCPUs (Intel Xeon).", "Together these used 35 vCPU-minutes."]}}